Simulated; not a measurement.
{"series": "Monolayers of CuInP₂S₆'s type, with Cu, Sb and X", "what_changes": "the element X", "about": "These values are gathered from the members' own records, and the series may have further members that aren't given here. A pair of members is compared in the methods that have both. The methods disagree on it if two put it in opposite orders, each by more than any stated margin, and it's otherwise too close to tell if one is within that margin. Signs are counted likewise. A percentage is null where the mean size is within the margin. Agreement between methods doesn't show that they're right.", "quantities": [{"quantity": "the size of the polarisation, in pC/m", "methods_and_checks": ["Plane-wave PAW DFT in VASP, for free-standing layers with static nuclei, each in its method's own structure. Any values in HSE06 or the RPA are instead single points on the r²SCAN+rVV10 structures. Each layer's type of structure is assumed, and it may never have been made in that form. The cell is hexagonal, with 10 atoms. The polar shift is the height of the mobile ion (Cu or Ag) over the middle of the chalcogens' two planes. The barrier is the top of the path over the polar form, with that form's lattice held. Polarisations, energies and gaps weren't checked against measurements. r²SCAN+rVV10's polar displacements are 21% off those measured in bulk crystals."], "members": [{"member": "CuSbP₂Se₆", "note": "In r²SCAN+rVV10, PBEsol and LDA another form lies lower. In PBEsol and LDA its path has a deeper well, and so a climb that is greater than the barrier.", "r²SCAN+rVV10": 2.35, "r²SCAN": 2.0, "PBEsol": 3.13, "LDA": 3.22, "HSE06": 2.28}, {"member": "CuSbP₂S₆", "note": "In r²SCAN+rVV10, PBEsol and LDA another form lies lower.", "r²SCAN+rVV10": 2.1, "r²SCAN": 1.93, "PBEsol": 2.38, "LDA": 2.52, "HSE06": 2.05}], "agreement": {"margin": 0.1, "all methods": {"on_each_member's_sign": {"agree": 2, "disagree": 0}, "on_each_pair's_order": {"agree": 0, "disagree": 0, "too_close_to_tell": 1}}, "r²SCAN against r²SCAN+rVV10": {"on_each_member's_sign": {"agree": 2, "disagree": 0}, "on_each_pair's_order": {"agree": 0, "disagree": 0, "too_close_to_tell": 1}, "mean_difference": -0.26, "mean_absolute_difference_as_percent_of_the_mean_size": 11.7, "mean_absolute_difference_in_changes_between_members_as_percent_of_their_mean_size": 72.0}, "PBEsol against r²SCAN+rVV10": {"on_each_member's_sign": {"agree": 2, "disagree": 0}, "on_each_pair's_order": {"agree": 1, "disagree": 0}, "mean_difference": 0.53, "mean_absolute_difference_as_percent_of_the_mean_size": 23.8, "mean_absolute_difference_in_changes_between_members_as_percent_of_their_mean_size": 200.0}, "LDA against r²SCAN+rVV10": {"on_each_member's_sign": {"agree": 2, "disagree": 0}, "on_each_pair's_order": {"agree": 1, "disagree": 0}, "mean_difference": 0.645, "mean_absolute_difference_as_percent_of_the_mean_size": 29.0, "mean_absolute_difference_in_changes_between_members_as_percent_of_their_mean_size": 180.0}, "HSE06 against r²SCAN+rVV10": {"on_each_member's_sign": {"agree": 2, "disagree": 0}, "on_each_pair's_order": {"agree": 1, "disagree": 0}, "mean_difference": -0.06, "mean_absolute_difference_as_percent_of_the_mean_size": 2.7, "mean_absolute_difference_in_changes_between_members_as_percent_of_their_mean_size": 8.0}}}, {"quantity": "the barrier to uniform reversal with the lattice held, in meV per cell", "methods_and_checks": ["Plane-wave PAW DFT in VASP, for free-standing layers with static nuclei, each in its method's own structure. Any values in HSE06 or the RPA are instead single points on the r²SCAN+rVV10 structures. Each layer's type of structure is assumed, and it may never have been made in that form. The cell is hexagonal, with 10 atoms. The polar shift is the height of the mobile ion (Cu or Ag) over the middle of the chalcogens' two planes. The barrier is the top of the path over the polar form, with that form's lattice held. Polarisations, energies and gaps weren't checked against measurements. r²SCAN+rVV10's polar displacements are 21% off those measured in bulk crystals."], "members": [{"member": "CuSbP₂Se₆", "note": "In r²SCAN+rVV10, PBEsol and LDA another form lies lower. In PBEsol and LDA its path has a deeper well, and so a climb that is greater than the barrier.", "r²SCAN+rVV10": 65.47, "r²SCAN": 93.29, "PBEsol": 26.14, "LDA": 27.84, "HSE06": 64.6}, {"member": "CuSbP₂S₆", "note": "In r²SCAN+rVV10, PBEsol and LDA another form lies lower.", "r²SCAN+rVV10": 176.77, "r²SCAN": 207.67, "PBEsol": 143.19, "LDA": 141.08, "HSE06": 193.23}], "agreement": {"margin": 0.5, "all methods": {"on_each_member's_sign": {"agree": 2, "disagree": 0}, "on_each_pair's_order": {"agree": 1, "disagree": 0}}, "r²SCAN against r²SCAN+rVV10": {"on_each_member's_sign": {"agree": 2, "disagree": 0}, "on_each_pair's_order": {"agree": 1, "disagree": 0}, "mean_difference": 29.4, "mean_absolute_difference_as_percent_of_the_mean_size": 24.2, "mean_absolute_difference_in_changes_between_members_as_percent_of_their_mean_size": 2.8}, "PBEsol against r²SCAN+rVV10": {"on_each_member's_sign": {"agree": 2, "disagree": 0}, "on_each_pair's_order": {"agree": 1, "disagree": 0}, "mean_difference": -36.5, "mean_absolute_difference_as_percent_of_the_mean_size": 30.1, "mean_absolute_difference_in_changes_between_members_as_percent_of_their_mean_size": 5.2}, "LDA against r²SCAN+rVV10": {"on_each_member's_sign": {"agree": 2, "disagree": 0}, "on_each_pair's_order": {"agree": 1, "disagree": 0}, "mean_difference": -36.7, "mean_absolute_difference_as_percent_of_the_mean_size": 30.3, "mean_absolute_difference_in_changes_between_members_as_percent_of_their_mean_size": 1.7}, "HSE06 against r²SCAN+rVV10": {"on_each_member's_sign": {"agree": 2, "disagree": 0}, "on_each_pair's_order": {"agree": 1, "disagree": 0}, "mean_difference": 7.79, "mean_absolute_difference_as_percent_of_the_mean_size": 7.2, "mean_absolute_difference_in_changes_between_members_as_percent_of_their_mean_size": 15.6}}}, {"quantity": "the energy with no polar shift over the polar form's, on that form's lattice, in meV per cell", "methods_and_checks": ["Plane-wave PAW DFT in VASP, for free-standing layers with static nuclei, each in its method's own structure. Any values in HSE06 or the RPA are instead single points on the r²SCAN+rVV10 structures. Each layer's type of structure is assumed, and it may never have been made in that form. The cell is hexagonal, with 10 atoms. The polar shift is the height of the mobile ion (Cu or Ag) over the middle of the chalcogens' two planes. The barrier is the top of the path over the polar form, with that form's lattice held. Polarisations, energies and gaps weren't checked against measurements. r²SCAN+rVV10's polar displacements are 21% off those measured in bulk crystals."], "members": [{"member": "CuSbP₂Se₆", "note": "In r²SCAN+rVV10, PBEsol and LDA another form lies lower. In PBEsol and LDA its path has a deeper well, and so a climb that is greater than the barrier.", "r²SCAN+rVV10": 99.68, "r²SCAN": 150.0, "PBEsol": 41.01, "LDA": 39.36, "HSE06": 85.03}, {"member": "CuSbP₂S₆", "note": "In r²SCAN+rVV10, PBEsol and LDA another form lies lower.", "r²SCAN+rVV10": 248.19, "r²SCAN": 308.2, "PBEsol": 194.4, "LDA": 179.56, "HSE06": 236.7}], "agreement": {"margin": 0.5, "all methods": {"on_each_member's_sign": {"agree": 2, "disagree": 0}, "on_each_pair's_order": {"agree": 1, "disagree": 0}}, "r²SCAN against r²SCAN+rVV10": {"on_each_member's_sign": {"agree": 2, "disagree": 0}, "on_each_pair's_order": {"agree": 1, "disagree": 0}, "mean_difference": 55.2, "mean_absolute_difference_as_percent_of_the_mean_size": 31.7, "mean_absolute_difference_in_changes_between_members_as_percent_of_their_mean_size": 6.5}, "PBEsol against r²SCAN+rVV10": {"on_each_member's_sign": {"agree": 2, "disagree": 0}, "on_each_pair's_order": {"agree": 1, "disagree": 0}, "mean_difference": -56.2, "mean_absolute_difference_as_percent_of_the_mean_size": 32.3, "mean_absolute_difference_in_changes_between_members_as_percent_of_their_mean_size": 3.3}, "LDA against r²SCAN+rVV10": {"on_each_member's_sign": {"agree": 2, "disagree": 0}, "on_each_pair's_order": {"agree": 1, "disagree": 0}, "mean_difference": -64.5, "mean_absolute_difference_as_percent_of_the_mean_size": 37.1, "mean_absolute_difference_in_changes_between_members_as_percent_of_their_mean_size": 5.6}, "HSE06 against r²SCAN+rVV10": {"on_each_member's_sign": {"agree": 2, "disagree": 0}, "on_each_pair's_order": {"agree": 1, "disagree": 0}, "mean_difference": -13.1, "mean_absolute_difference_as_percent_of_the_mean_size": 7.5, "mean_absolute_difference_in_changes_between_members_as_percent_of_their_mean_size": 2.1}}}, {"quantity": "the polar shift, in Å", "methods_and_checks": ["Plane-wave PAW DFT in VASP, for free-standing layers with static nuclei, each in its method's own structure. Any values in HSE06 or the RPA are instead single points on the r²SCAN+rVV10 structures. Each layer's type of structure is assumed, and it may never have been made in that form. The cell is hexagonal, with 10 atoms. The polar shift is the height of the mobile ion (Cu or Ag) over the middle of the chalcogens' two planes. The barrier is the top of the path over the polar form, with that form's lattice held. Polarisations, energies and gaps weren't checked against measurements. r²SCAN+rVV10's polar displacements are 21% off those measured in bulk crystals."], "members": [{"member": "CuSbP₂Se₆", "note": "In r²SCAN+rVV10, PBEsol and LDA another form lies lower. In PBEsol and LDA its path has a deeper well, and so a climb that is greater than the barrier.", "r²SCAN+rVV10": 1.272, "r²SCAN": 1.335, "PBEsol": 1.212, "LDA": 1.214}, {"member": "CuSbP₂S₆", "note": "In r²SCAN+rVV10, PBEsol and LDA another form lies lower.", "r²SCAN+rVV10": 1.357, "r²SCAN": 1.393, "PBEsol": 1.345, "LDA": 1.342}], "agreement": {"margin": 0.01, "all methods": {"on_each_member's_sign": {"agree": 2, "disagree": 0}, "on_each_pair's_order": {"agree": 1, "disagree": 0}}, "r²SCAN against r²SCAN+rVV10": {"on_each_member's_sign": {"agree": 2, "disagree": 0}, "on_each_pair's_order": {"agree": 1, "disagree": 0}, "mean_difference": 0.0495, "mean_absolute_difference_as_percent_of_the_mean_size": 3.8, "mean_absolute_difference_in_changes_between_members_as_percent_of_their_mean_size": 31.8}, "PBEsol against r²SCAN+rVV10": {"on_each_member's_sign": {"agree": 2, "disagree": 0}, "on_each_pair's_order": {"agree": 1, "disagree": 0}, "mean_difference": -0.036, "mean_absolute_difference_as_percent_of_the_mean_size": 2.7, "mean_absolute_difference_in_changes_between_members_as_percent_of_their_mean_size": 56.5}, "LDA against r²SCAN+rVV10": {"on_each_member's_sign": {"agree": 2, "disagree": 0}, "on_each_pair's_order": {"agree": 1, "disagree": 0}, "mean_difference": -0.0365, "mean_absolute_difference_as_percent_of_the_mean_size": 2.8, "mean_absolute_difference_in_changes_between_members_as_percent_of_their_mean_size": 50.6}}}, {"quantity": "the gap, in eV", "methods_and_checks": ["Plane-wave PAW DFT in VASP, for free-standing layers with static nuclei, each in its method's own structure. Any values in HSE06 or the RPA are instead single points on the r²SCAN+rVV10 structures. Each layer's type of structure is assumed, and it may never have been made in that form. The cell is hexagonal, with 10 atoms. The polar shift is the height of the mobile ion (Cu or Ag) over the middle of the chalcogens' two planes. The barrier is the top of the path over the polar form, with that form's lattice held. Polarisations, energies and gaps weren't checked against measurements. r²SCAN+rVV10's polar displacements are 21% off those measured in bulk crystals."], "members": [{"member": "CuSbP₂Se₆", "note": "In r²SCAN+rVV10, PBEsol and LDA another form lies lower. In PBEsol and LDA its path has a deeper well, and so a climb that is greater than the barrier.", "r²SCAN+rVV10": 1.495, "r²SCAN": 1.511, "PBEsol": 1.058, "PBEsol with spin–orbit coupling": 1.006, "LDA": 1.035, "HSE06": 1.981}, {"member": "CuSbP₂S₆", "note": "In r²SCAN+rVV10, PBEsol and LDA another form lies lower.", "r²SCAN+rVV10": 1.974, "r²SCAN": 1.996, "PBEsol": 1.717, "PBEsol with spin–orbit coupling": 1.6, "LDA": 1.678, "HSE06": 2.51}], "agreement": {"margin": 0.02, "all methods": {"on_each_member's_sign": {"agree": 2, "disagree": 0}, "on_each_pair's_order": {"agree": 1, "disagree": 0}}, "r²SCAN against r²SCAN+rVV10": {"on_each_member's_sign": {"agree": 2, "disagree": 0}, "on_each_pair's_order": {"agree": 1, "disagree": 0}, "mean_difference": 0.019, "mean_absolute_difference_as_percent_of_the_mean_size": 1.1, "mean_absolute_difference_in_changes_between_members_as_percent_of_their_mean_size": 1.3}, "PBEsol against r²SCAN+rVV10": {"on_each_member's_sign": {"agree": 2, "disagree": 0}, "on_each_pair's_order": {"agree": 1, "disagree": 0}, "mean_difference": -0.347, "mean_absolute_difference_as_percent_of_the_mean_size": 20.0, "mean_absolute_difference_in_changes_between_members_as_percent_of_their_mean_size": 37.6}, "PBEsol with spin–orbit coupling against r²SCAN+rVV10": {"on_each_member's_sign": {"agree": 2, "disagree": 0}, "on_each_pair's_order": {"agree": 1, "disagree": 0}, "mean_difference": -0.431, "mean_absolute_difference_as_percent_of_the_mean_size": 24.9, "mean_absolute_difference_in_changes_between_members_as_percent_of_their_mean_size": 24.0}, "LDA against r²SCAN+rVV10": {"on_each_member's_sign": {"agree": 2, "disagree": 0}, "on_each_pair's_order": {"agree": 1, "disagree": 0}, "mean_difference": -0.378, "mean_absolute_difference_as_percent_of_the_mean_size": 21.8, "mean_absolute_difference_in_changes_between_members_as_percent_of_their_mean_size": 34.2}, "HSE06 against r²SCAN+rVV10": {"on_each_member's_sign": {"agree": 2, "disagree": 0}, "on_each_pair's_order": {"agree": 1, "disagree": 0}, "mean_difference": 0.511, "mean_absolute_difference_as_percent_of_the_mean_size": 29.5, "mean_absolute_difference_in_changes_between_members_as_percent_of_their_mean_size": 10.4}}}]}